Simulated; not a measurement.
{"formula": "LiClO2", "space_group": "P4_2/ncm", "property": "phonon spectrum", "method": {"name": "harmonic phonons by finite displacements in r²SCAN+rVV10", "program": "Our DFT code for the forces and phonopy 4.13 for the interpolation, with our own scripts for the force constants and sums", "known_error": "In our tests of r²SCAN, 11 of 136 crystals with a measured structure had an imaginary mode, and in 7 crystals whose lowest mode was at 20i to 73i cm⁻¹, VASP's lay within 9 cm⁻¹ of it."}, "notes": ["The LO–TO splitting is from Born charges and ε∞ found by perturbation theory in our DFT code with r²SCAN.", "The optical frequencies at Γ are without the shift of the longitudinal modes.", "The zone's boundary is listed only where a wave doubles the cell.", "A negative frequency is an imaginary one.", "The remaining notes are on the crystal's structure and ground state.", "The gap in r²SCAN+rVV10 is typically 20 to 30% too narrow, by our tests."], "caution": "Some of these results are doubtful; see the notes after them.", "structure": {"origin_choice": 2, "cell": {"a": 4.737, "c": 9.741}, "sites": [["Li", "4b", 0.75, 0.25, 0.75], ["Cl", "4e", 0.25, 0.25, 0.0624], ["O", "8i", 0.0575, 0.0575, 0.1564]], "relaxed_in": "r²SCAN+rVV10", "starting_structure": "a measured one from the Crystallography Open Database"}, "values": {"has_imaginary_modes": null, "highest_frequency_cm-1": 863, "optical_frequencies_at_gamma_cm-1": [67, 67, 85, 98, 98, 141, 148, 148, 162, 165, 165, 174, 174, 188, 188, 201, 201, 224, 228, 320, 324, 400, 402, 404, 411, 417, 419, 423, 476, 476, 479, 479, 486, 501, 501, 502, 502, 805, 805, 814, 817, 819, 820, 820, 842], "highest_longitudinal_frequency_at_gamma_cm-1": 862, "frequencies_at_zone_boundary_cm-1": {"Z": [-11, -11, 53, 53, 54, 54, 119, 119, 137, 137, 154, 154, 162, 162, 183, 183, 188, 188, 197, 197, 226, 226, 322, 322, 403, 403, 413, 413, 418, 418, 477, 477, 478, 478, 486, 486, 501, 501, 502, 502, 806, 806, 816, 816, 819, 819, 842, 842], "X": [59, 59, 78, 78, 106, 106, 115, 115, 125, 125, 140, 140, 173, 173, 175, 175, 215, 215, 230, 230, 249, 249, 254, 254, 401, 401, 403, 403, 405, 405, 417, 417, 495, 495, 496, 496, 515, 515, 523, 523, 803, 803, 815, 815, 844, 844, 845, 845], "M": [63, 63, 88, 88, 97, 97, 120, 120, 133, 133, 136, 136, 143, 143, 147, 147, 159, 159, 196, 196, 285, 285, 321, 321, 393, 393, 404, 404, 412, 412, 415, 415, 497, 497, 498, 498, 513, 513, 534, 534, 811, 811, 823, 823, 828, 828, 846, 846], "R": [67, 67, 67, 67, 110, 110, 110, 110, 134, 134, 134, 134, 175, 175, 175, 175, 223, 223, 223, 223, 251, 251, 251, 251, 402, 402, 402, 402, 411, 411, 411, 411, 495, 495, 495, 495, 519, 519, 519, 519, 809, 809, 809, 809, 844, 844, 844, 844], "A": [71, 71, 80, 80, 99, 99, 130, 130, 130, 130, 132, 132, 137, 137, 146, 146, 177, 177, 181, 181, 292, 292, 317, 317, 393, 393, 404, 404, 411, 411, 416, 416, 497, 497, 498, 498, 517, 517, 530, 530, 811, 811, 823, 823, 828, 828, 846, 846]}, "dispersion_cm-1": {"(ζ, 0, 0)": {"ζ = 0": [0, 0, 0, 67, 67, 85, 98, 99, 141, 148, 148, 162, 165, 174, 174, 175, 188, 189, 201, 201, 224, 228, 320, 324, 400, 402, 404, 411, 417, 419, 423, 476, 479, 479, 479, 486, 501, 501, 502, 557, 805, 815, 817, 819, 820, 820, 842, 862], "ζ = 1/24*": [-2, 11, 11, 67, 68, 84, 99, 100, 142, 148, 148, 161, 165, 174, 174, 175, 189, 190, 199, 201, 226, 228, 319, 323, 400, 402, 404, 411, 417, 419, 423, 476, 479, 479, 479, 485, 501, 501, 502, 557, 806, 815, 817, 818, 819, 821, 842, 862], "ζ = 1/4*": [34, 61, 63, 66, 70, 94, 103, 119, 137, 140, 142, 152, 168, 171, 179, 180, 188, 200, 203, 211, 231, 240, 299, 301, 400, 401, 402, 407, 409, 412, 415, 453, 485, 487, 493, 494, 499, 502, 514, 548, 808, 809, 815, 815, 825, 831, 847, 856], "ζ = 1/2": [59, 59, 78, 78, 106, 106, 115, 115, 125, 125, 140, 140, 173, 173, 175, 175, 215, 215, 230, 230, 249, 249, 254, 254, 401, 401, 403, 403, 405, 405, 417, 417, 495, 495, 496, 496, 515, 515, 523, 523, 803, 803, 815, 815, 844, 844, 845, 845]}, "(ζ, ζ, 0)": {"ζ = 0": [0, 0, 0, 67, 67, 85, 98, 99, 141, 148, 148, 162, 165, 174, 174, 175, 188, 189, 201, 201, 224, 228, 320, 324, 400, 402, 404, 411, 417, 419, 423, 476, 479, 479, 479, 486, 501, 501, 502, 557, 805, 815, 817, 819, 820, 820, 842, 862], "ζ = 1/4": [39, 54, 73, 82, 90, 93, 105, 119, 122, 142, 142, 146, 156, 166, 167, 183, 185, 187, 212, 221, 231, 260, 293, 304, 394, 401, 404, 405, 410, 412, 413, 437, 493, 493, 498, 500, 500, 500, 518, 550, 805, 812, 814, 817, 822, 833, 845, 860], "ζ = 1/2": [63, 63, 88, 88, 97, 97, 120, 120, 133, 133, 136, 136, 143, 143, 147, 147, 159, 159, 196, 196, 285, 285, 321, 321, 393, 393, 404, 404, 412, 412, 415, 415, 497, 497, 498, 498, 513, 513, 534, 534, 811, 811, 823, 823, 828, 828, 846, 846]}, "(0, 0, ζ)": {"ζ = 0": [0, 0, 0, 67, 67, 85, 98, 98, 141, 148, 148, 162, 165, 165, 174, 174, 188, 188, 201, 201, 224, 228, 320, 324, 402, 404, 411, 414, 417, 419, 476, 476, 479, 479, 486, 487, 501, 501, 502, 502, 805, 805, 815, 817, 820, 820, 841, 842], "ζ = 1/4*": [-7, -7, 28, 59, 59, 76, 108, 108, 143, 143, 146, 160, 164, 164, 178, 178, 189, 189, 199, 199, 225, 227, 320, 323, 402, 404, 411, 414, 418, 419, 477, 477, 479, 479, 486, 486, 501, 501, 502, 502, 805, 805, 815, 816, 820, 820, 841, 842], "ζ = 1/2": [-11, -11, 53, 53, 54, 54, 119, 119, 137, 137, 154, 154, 162, 162, 183, 183, 188, 188, 197, 197, 226, 226, 322, 322, 403, 403, 413, 413, 418, 418, 477, 477, 478, 478, 486, 486, 501, 501, 502, 502, 806, 806, 816, 816, 819, 819, 842, 842]}}, "density_of_states": {"bin_width_cm-1": 50, "percent_of_modes": [2, 10, 13, 13, 6, 4, 2, 3, 14, 9, 8, 0, 0, 0, 0, 0, 15, 2], "percent_imaginary": "<0.1"}, "mean_frequency_cm-1": null, "zero_point_energy_meV_per_atom": null, "vibrational_entropy_J_per_K_mol_atoms": null, "isochoric_heat_capacity_J_per_K_mol_atoms": null}, "ground_state": {"method": "r²SCAN+rVV10", "program": "our DFT code", "energy_above_hull_meV_per_atom": 251, "magnetic_order": "none"}, "notes_on_the_results": {"notes": ["The force constants are from frozen waves at 8 distinct wavevectors, on a superlattice that is at least 13 Å across. One more wave was calculated, where the interpolation was imaginary.", "It isn't settled whether any mode is imaginary. The lowest calculated mode is 11i cm⁻¹ at Z. That mode's stiffness is within the calculation's noise of zero. It has 53% of its kinetic energy on O, 35% on Cl and 12% on Li, and moves the atoms mostly perpendicular to c.", "The sums over the modes don't count as values, since they need every mode to be real, which is in doubt. With every imaginary mode taken as a real one of the same size, the sums over the zone give a mean frequency of 369 cm⁻¹, a zero-point energy of 68.6 meV per atom, and at 298 K an entropy of 21.4 and a heat capacity of 18.7 J/(K·mol of atoms). The lowest gap in the spectrum runs from 324 to 391 cm⁻¹.", "The dispersion's lines are in the reciprocal axes of the conventional cell, and run from Γ up to the wave that doubles the primitive cell. A point with * is interpolated, which is least sure for the lowest branches, and can make a real mode imaginary. At ζ = 0 the longitudinal modes have their shift for that direction. Here the interpolation may well make the lowest modes too soft."]}, "run_times": {"this_property": ["Our DFT code, r²SCAN+rVV10 single point, 2 runs (16 atoms): 13 s (64 k-points) and 14 s (96 k-points) on 4 vCPUs (Intel Xeon).", "Our DFT code, r²SCAN+rVV10 single point, 54 runs: from 4 s (16 atoms, 64 k-points) to 42 s (48 atoms, 32 k-points) on 16 vCPUs, summing to 15 min.", "Our DFT code, r²SCAN DFPT permittivity and Born charges with their ground state (16 atoms, 64 k-points, further k-points of its own for the field's response): 13 s on 16 vCPUs (Intel Xeon).", "phonopy, phonon spectrum and thermal properties from given force constants (16 atoms): 2 s on 4 vCPUs (AMD EPYC).", "phonopy, phonon density of states from given force constants (16 atoms): 2 s on 4 vCPUs (AMD EPYC).", "phonopy, phonon dispersion from given force constants (16 atoms): 2 s on 4 vCPUs (AMD EPYC).", "Together these used 4.0 vCPU-hours."]}}